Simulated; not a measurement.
{"formula": "Ba2SeS", "space_group": "R-3m", "property": "point defect", "of": {"defect": "interstitial Se"}, "method": {"name": "HSE06 supercell at one k-point, with the atoms held where r²SCAN+rVV10 left them after a search in PBEsol, and corrected for its size", "program": "VASP 6.6.1, with our DFT code for the band gap and the permittivities, and pydefect 0.10.1 for the correction"}, "notes": ["Charges from +2 to −2 were calculated, in a supercell of 48 atoms whose images lie 12.2 Å apart. There, at one mean-value k-point, away from Γ, VASP relaxed 24 defect structures with PBEsol, and then, with r²SCAN+rVV10, the best at each charge that the defect held. A relaxation stops, often at its first step in the second functional, once it is predicted to gain under 4 meV more in the first or 8 meV in the second, and that gain is counted. One that runs out of steps may have up to 50 meV left. The size correction (after Kumagai and Oba) uses a static permittivity of 12.3 to 12.4 by axis.", "VASP then ran HSE06 on six of the defect's structures and on the perfect cell, with the atoms held. Those are the states that were stable in r²SCAN or might become so, and the hybrid hasn't tested any other charge. The valence-band top is the perfect cell's highest level, moved by r²SCAN's step from its k-point to the true top, and the gap of 2.9 eV is HSE06's by our DFT code.", "Only its likeliest places were calculated, so a lower one may have been missed. Only the nearest neighbours are listed, so longer bonds may be left out.", "The remaining notes are on the crystal's structure and ground state.", "The gap in r²SCAN+rVV10 is typically 20 to 30% too narrow, by our tests."], "caution": "Some of these results are doubtful; see the notes after them.", "structure": {"cell": {"a": 4.595, "c": 22.526}, "sites": [["Ba", "6c", 0, 0, 0.2473], ["Se", "3a", 0, 0, 0], ["S", "3b", 0, 0, 0.5]], "relaxed_in": "r²SCAN+rVV10", "starting_structure": "a calculated one from the Alexandria database"}, "values": {"host_band_gap_eV": 2.9, "stable_charges": [2, 0, -2], "transition_levels": [{"charges": "+2/0", "above_valence_band_eV": 0.62, "below_conduction_band_eV": 2.28}, {"charges": "0/-2", "above_valence_band_eV": 2.74, "below_conduction_band_eV": 0.17}]}, "ground_state": {"method": "r²SCAN+rVV10", "program": "our DFT code", "energy_above_hull_meV_per_atom": 4, "magnetic_order": "none"}, "notes_on_the_results": {"notes": ["As the Fermi level rises through the gap, the defect's charge goes from +2 to 0, then −2. (+2/0) lies 0.62 eV above the valence-band top and 2.28 eV below the conduction-band bottom. It takes more than one electron at once (negative U), and there the charge +1 lies 0.14 eV higher. (0/−2) lies 2.74 eV above the valence-band top and 0.17 eV below the conduction-band bottom. It takes more than one electron at once (negative U), and there the charge −1 lies 0.30 eV higher.", "Counting from the valence-band top, the study from r²SCAN+rVV10's energies, in the same gap, has (+2/0) at 0.64 eV; (0/−2) at 2.69 eV.", "At a charge of −2, it has 4 Ba at 2.90 Å, 1 Se at 3.26 Å and 3 S at 3.27 Å. At a charge of 0, it has 1 S at 2.36 Å and 1 Se at 2.81 Å. At a charge of +2, it has 3 Se at 2.56 to 2.59 Å and 1 Ba at 2.95 Å, and one Ba atom has moved 0.8 Å away from it.", "That near the conduction-band bottom, and at so high a charge, (0/−2) may not lie in the gap at all, given the error of the correction for the cell's size.", "HSE06 often makes so wide a gap too narrow, by a few tenths of an eV or, in the widest, by over 2 eV, so levels may lie further from one edge or both than is given, and one just inside the true gap may be missed."], "on_the_method": {"known_error": "This sort of defect wasn't checked systematically, but donors' levels deeper than 0.1 eV were 0.3 eV from measured ones on average, and anion vacancies' 0.5 eV."}}, "run_times": {"this_property": ["Our DFT code, r²SCAN single point, 2 runs (4 atoms): 4 s (64 k-points) and 5 s (256 k-points) on 4 vCPUs (AMD EPYC).", "Our DFT code, r²SCAN single point with band energies, 2 runs (4 atoms, 64 k-points): 5 s (bands at 9 k-points) and 6 s (bands at 48 k-points) on 4 vCPUs (AMD EPYC).", "Our DFT code, HSE06 single point (4 atoms, 64 k-points): 10 s on 16 vCPUs (Intel Xeon).", "Our DFT code, r²SCAN single point with band energies (4 atoms, 196 k-points, bands at 4 k-points): 10 s on 4 vCPUs (Intel Xeon).", "Our DFT code, r²SCAN DFPT Γ-point phonons, permittivity and Born charges with their ground state (4 atoms, 108 k-points, further k-points of its own for the field's response): 57 s on 4 vCPUs (Intel Xeon).", "pydefect, finite-size charge corrections, 34 runs: 2 to 3 s each on 4 vCPUs (AMD EPYC), summing to 77 s.", "Its runs, timed or not, include those on the perfect crystal, and the semilocal search for the defect's structures."]}}